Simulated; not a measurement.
{"formula": "Mn2PtS6", "space_group": "C2/m", "property": "orbital make-up of the electronic states", "method": {"name": "r²SCAN+rVV10, with Löwdin's projections of the states", "program": "our DFT code", "known_error": "In our tests on 61 crystals, our DFT code and VASP agreed within 0.05 eV on a centre and 1 point on a share nine times in ten, but another choice of orbitals often changes a share by 10 to 60% of itself, and typically moves a centre by 0.1 eV, or by 0.3 for an early metal's d and 0.7 for a metal's p."}, "notes": ["Our DFT code projects the states on free atoms' orbitals, made orthogonal by Löwdin's method, and our own script averages over energy, so counts and shares are approximate.", "A shell's centre is the mean energy of the middle 80% of its filled states, over all its element's atoms, and its marks are the means around their 10% and 90% points. Its count includes its share of the bonds, so a formally empty shell has one too.", "Energies are from the valence-band top, and states are counted down to −12 eV, or −17 for S 3p. A shell may have gaps between its marks, so its centre is a mean and needn't be a level. Weight in a distant band can pull a mark far out, and the centre too.", "The shares of the highest filled and the lowest empty state are means over any states that are degenerate with them. Those within 0.3 eV can differ, since a flatter band nearby can outweigh that state.", "The rest of the states lies in shells that aren't named, such as most elements' outer s, or in no orbital, as between the atoms. Most metals' empty p shells aren't projected on, so their neighbours' counts and shares take in part of that weight.", "These states are calculated without spin–orbit coupling, which would split Pt 5d.", "The remaining notes are on the crystal's structure and ground state.", "Without a U, the gap in r²SCAN+rVV10 of a compound with moments on an open d shell can be several times too narrow.", "r²SCAN+rVV10 can choose the wrong magnetic order, or give one to a crystal that really has none."], "values": {"filled_shells": {"Mn 3d": {"electrons_per_atom": 5.2, "centre_eV": -3.47, "lower_mark_eV": -5.1, "upper_mark_eV": -1.9}, "Pt 5d": {"electrons_per_atom": 8.2, "centre_eV": -4.19, "lower_mark_eV": -6.1, "upper_mark_eV": -1.4}, "S 3p": {"electrons_per_atom": 4.5, "centre_eV": -3.15, "lower_mark_eV": -5.8, "upper_mark_eV": -0.8}}, "shares_within_0.3_eV_of_the_valence_band_top_percent": {"S 3p": 90, "Pt 5d": 5, "Mn 3d": 3, "the rest": 2}, "shares_within_0.3_eV_of_the_conduction_band_bottom_percent": {"Mn 3d": 45, "S 3p": 45, "Pt 5d": 4, "the rest": 6}, "shares_of_the_highest_filled_state_percent": {"S 3p": 83, "Pt 5d": 11, "Mn 3d": 5, "the rest": 2}, "shares_of_the_lowest_empty_state_percent": {"S 3p": 55, "Mn 3d": 35, "Pt 5d": 5, "the rest": 6}}, "structure": {"cell": {"a": 15.04, "b": 3.42, "c": 6.907, "beta": 104.62}, "sites": [["Mn", "4i", 0.3313, 0, 0.6645], ["Pt", "2a", 0, 0, 0], ["S", "4i", 0.1639, 0, 0.0993], ["S", "4i", 0.1709, 0, 0.5698], ["S", "4i", 0.4925, 0, 0.7578]], "relaxed_in": "r²SCAN+rVV10", "starting_structure": "a calculated one from the Alexandria database"}, "ground_state": {"method": "r²SCAN+rVV10", "program": "our DFT code", "energy_above_hull_meV_per_atom": 20, "magnetic_order": "antiferromagnetic"}, "run_times": {"this_property": ["Our DFT code, r²SCAN+rVV10 single point with density of states (18 atoms, 243 k-points, 1,445-point k-mesh for the density of states, spin-polarised): 99 s on 16 vCPUs (AMD EPYC)."]}}